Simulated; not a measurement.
{"formula": "SrYb2O4", "space_group": "Pnma", "property": "electronic permittivity and Born charges", "method": {"name": "HSE06 perturbation theory, with the ions held, on the structure from r²SCAN, in its magnetic order", "program": "dft", "known_error": "In our tests of HSE06 on 15 magnetic insulators, beside four in which it gave no value or didn't finish, the electronic permittivity was typically 6% from the measured one, and no crystal's mean error was much over 10%, except in two compounds of Eu, whose values were 20 and 51% too high."}, "notes": ["The indices and the reflectance, at normal incidence, hold well below the gap and above the vibrations, and the polarisability is by Clausius and Mossotti's relation. A single permittivity is a mean over directions, and the single index and the reflectance follow from the mean electronic permittivity. The principal indices are listed lowest first, and the birefringence is their spread.", "Tensors have x along a and y in the plane of a and b, and a Born tensor is that of the atom at its site's listed position, with a row for each direction of the field. An element's sites are numbered in the structure's order.", "The structure's stability wasn't tested in HSE06.", "The remaining notes are on the crystal's structure and ground state.", "r²SCAN binds trivalent Yb too weakly, by about 0.6 eV for each Yb atom beyond its usual error, and divalent YbCl₂ by 0.4, in our tests against measurement. It also puts Yb's filled 4f levels too high, which narrows the gap of a compound of divalent Yb or closes it.", "The ground state's band edges weren't searched for again with spin–orbit coupling, so its gap with that may be too wide. The ground state's two gaps alone don't show whether spin–orbit coupling has inverted the bands.", "Beside the open 4f shell of trivalent Ce, Eu or Yb, the gap in r²SCAN usually opens at the 4f levels, and was 4 to 8 times too narrow in our tests on five oxides.", "With spin–orbit coupling a gap in r²SCAN is usually too narrow, unless the bands are inverted, so it needn't be nearer the real one than the gap without.", "r²SCAN can choose the wrong magnetic order, or give one to a crystal that really has none."], "caution": "Some of these results are doubtful; see the notes after them.", "values": {"electronic_permittivity": 3.75, "refractive_index": 1.94, "principal_refractive_indices": [1.91, 1.937, 1.963], "birefringence": 0.053, "reflectance_below_the_gap": 0.102, "electronic_polarisability_Å3_per_formula_unit": 11.2, "electronic_permittivity_tensor": [[3.65, 0, 0], [0, 3.85, 0], [0, 0, 3.75]], "born_charges_e": [{"site": "Sr", "mean": 2.5, "tensor": [[2.64, 0, 0.05], [0, 2.37, 0], [0.07, 0, 2.5]]}, {"site": "Yb1", "mean": 3.67, "tensor": [[3.31, 0, -0.18], [0, 3.85, 0], [-0.08, 0, 3.86]]}, {"site": "Yb2", "mean": 3.62, "tensor": [[3.36, 0, -0.25], [0, 4.04, 0], [-0.16, 0, 3.45]]}, {"site": "O1", "mean": -2.43, "tensor": [[-2.27, 0, -0.01], [0, -2.61, 0], [0.08, 0, -2.42]]}, {"site": "O2", "mean": -2.46, "tensor": [[-2.8, 0, -0.06], [0, -2.58, 0], [-0.07, 0, -2.0]]}, {"site": "O3", "mean": -2.43, "tensor": [[-2.27, 0, 0], [0, -2.57, 0], [-0.03, 0, -2.44]]}, {"site": "O4", "mean": -2.47, "tensor": [[-1.96, 0, 0.38], [0, -2.51, 0], [0.51, 0, -2.95]]}]}, "structure": {"cell": {"a": 9.946, "b": 3.354, "c": 11.777}, "sites": [["Sr", "4c", 0.2464, 0.25, 0.1509], ["Yb", "4c", 0.074, 0.25, 0.3877], ["Yb", "4c", 0.079, 0.25, 0.8912], ["O", "4c", 0.0751, 0.25, 0.5757], ["O", "4c", 0.2909, 0.25, 0.8269], ["O", "4c", 0.3771, 0.25, 0.5196], ["O", "4c", 0.4802, 0.25, 0.2834]], "relaxed_in": "r²SCAN", "starting_structure": "a measured one from the Crystallography Open Database"}, "ground_state": {"method": "r²SCAN", "program": "dft", "energy_above_hull_meV_per_atom": 0, "magnetic_order": "ferromagnetic", "kind_of_order_is_decided_in_this_method": false}, "notes_on_the_results": {"notes": ["Where the gap without exact exchange is narrow or closed, as it is here, HSE06's electronic permittivity can be far off.", "Spin–orbit coupling may invert the bands, and these values, which leave it out, could then be far off.", "The remaining notes are on the crystal's structure and ground state.", "The magnetic order is undecided, since the lowest states are too close to rank with confidence."]}, "run_times": {"this_property": ["HSE06 single point (28 atoms, 24 k-points, spin-polarised): 41 min on 16 vCPUs (Intel Xeon).", "HSE06 DFPT permittivity and Born charges with their ground state (28 atoms, 24 k-points, spin-polarised): 2.1 h on 32 vCPUs (Intel Xeon).", "Together these used 78 vCPU-hours."]}}